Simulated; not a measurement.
{"formula": "Ni3InN", "space_group": "Pm-3m", "property": "Seebeck coefficient against doping and temperature", "of": {"carriers": "holes"}, "method": {"name": "Boltzmann equation at a constant relaxation time, on r²SCAN's bands with spin–orbit coupling", "program": "The DFT code and BoltzTraP2 26.3.1", "known_error": "In our tests on six undoped semimetals at 300 K, it had the wrong sign in four, and missed the measured coefficients by 9 to 177 μV/K. In later tests with the DFT code on ScAs and WSi₂, whose bands overlap by over 1 eV, it had the right signs, and missed their small coefficients by up to 7 μV/K. Our only test on a doped crystal whose bands overlap by over 0.1 eV in r²SCAN was Cu₃SbSe₄, which is really a semiconductor, and there it missed measured coefficients by up to 340 μV/K."}, "notes": ["BoltzTraP2 interpolated the bands from 580 k-points that symmetry leaves distinct, and misses further points near the edges by about 1 meV.", "Each mass is that of one parabolic band with as many holes and the same conductivity or Seebeck coefficient. Those are of the holes alone, and count the undoped crystal's own among them.", "While one sign of carrier conducts, the coefficient depends on how the relaxation time changes with energy, and not on its length. The second set of values has scattering in proportion to the density of states, which in doped crystals missed measurements by more, nearly always falling short, and sometimes had the wrong sign. Among undoped semimetals it had the measured sign in CoSi, NbP, NbAs, TaAs and ScAs, but on r²SCAN's bands not in Fe₂VAl.", "Doping only moves the Fermi level in the static crystal's bands, which is crude at 10²¹ per cm³. Phonon drag and polarons are left out, and whether the crystal can be so doped or so heated isn't calculated."], "caution": "Some of these results are doubtful; see the notes after them.", "values": {"net_doping_per_cm3": [1e+18, 1e+19, 1e+20, 1e+21], "seebeck_coefficient_microvolt_per_K": {"300 K": [8, 8, 9, 9], "600 K": [13, 13, 13, 15], "900 K": [12, 12, 12, 14]}, "seebeck_coefficient_with_scattering_by_density_of_states_microvolt_per_K": {"300 K": [-11, -11, -11, -12], "600 K": [-22, -22, -23, -24], "900 K": [-32, -32, -32, -34]}, "conductivity_over_relaxation_time_1e18_per_ohm_m_s": {"300 K": [180, 180, 180, 190], "600 K": [180, 180, 180, 190], "900 K": [180, 180, 190, 190]}, "undoped_seebeck_coefficient_microvolt_per_K": {"300 K": 8, "600 K": 13, "900 K": 12}, "undoped_seebeck_coefficient_with_scattering_by_density_of_states_microvolt_per_K": {"300 K": -11, "600 K": -22, "900 K": -32}, "undoped_conductivity_over_relaxation_time_1e18_per_ohm_m_s": {"300 K": 180, "600 K": 180, "900 K": 180}, "undoped_carriers_of_each_sign_per_cm3": {"300 K": 2e+21, "600 K": 2.1e+21, "900 K": 2.4e+21}, "fermi_level_below_the_valence_band_top_eV": {"300 K": [0.32, 0.32, 0.32, 0.35], "600 K": [0.31, 0.31, 0.31, 0.34], "900 K": [0.29, 0.3, 0.3, 0.33]}, "conductivity_mass_in_electron_masses": {"300 K": [0.5, 0.5, 0.5, 0.56], "600 K": [0.55, 0.55, 0.55, 0.61], "900 K": [0.64, 0.64, 0.65, 0.7]}, "seebeck_mass_in_electron_masses": {"300 K": [1.8, 1.8, 1.8, 2.0], "600 K": [1.9, 1.9, 1.9, 1.9], "900 K": [1.9, 1.9, 1.9, 1.9]}, "highest_power_factor_over_relaxation_time_1e10_W_per_m_K2_s": {"300 K": 1.7, "600 K": 4.1, "900 K": 3.9}, "doping_at_that_power_factor_per_cm3": {"300 K": 1e+21, "600 K": 1e+21, "900 K": 1e+21}, "seebeck_coefficient_at_that_power_factor_microvolt_per_K": {"300 K": 9, "600 K": 15, "900 K": 14}, "overlap_of_these_bands_eV": 0.52}, "structure": {"cell": {"a": 3.837}, "sites": [["Ni", "3c", 0, 0.5, 0.5], ["In", "1a", 0, 0, 0], ["N", "1b", 0.5, 0.5, 0.5]], "relaxed_in": "r²SCAN", "starting_structure": "a calculated one from the Materials Project"}, "ground_state": {"method": "r²SCAN", "program": "dft", "energy_above_hull_meV_per_atom": 0, "magnetic_order": "none"}, "notes_on_the_results": {"notes": ["The undoped crystal's own electrons and holes change the coefficient by 10 μV/K or more up to 10²¹ per cm³ at 300 K, up to 10²¹ at 600 K and up to 10²¹ at 900 K, and the second set's often at heavier doping and lower temperature too. Those values hang on the overlap, and on giving electrons and holes the same relaxation time. r²SCAN can close a real gap. HSE06 gives these bands no gap.", "The bands have an overlap of 0.52 eV, against an overlap of 0.58 eV without spin–orbit coupling. A narrow gap or an overlap can change much with the method, and these results with it.", "Within 0.3 eV of their top, the valence bands have maxima at a point near k = (0.5, 0.28, 0.27) (12 valleys). Here k is in the reciprocal axes of the conventional cell. Valleys with a barrier of under 15 meV between them count as one.", "If the real crystal has a gap, even HSE06 may leave it too narrow or closed, since the structure was relaxed without one, which can move the bonds that set it.", "The undoped values hang on the overlap, and the coefficient above all on the assumption that electrons and holes have the same relaxation time. At 300, 600 and 900 K the two sets disagree even in its sign, so the bands alone don't settle it.", "The highest power factor is sought among the dopings of 10¹⁷ to 10²¹ per cm³ that give the coefficient the carriers' own sign, and leave the Fermi level within 0.5 eV of the overlap. At 300, 600 and 900 K it is still rising at one of those limits. At 300, 600 and 900 K its coefficient is under 100 μV/K in size, so the carriers' own conduction of heat would leave a poor thermoelectric."]}, "run_times": {"this_property": ["r²SCAN+SOC single point with band energies (5 atoms, 11×11×11 k-mesh, bands at 40 k-points): 15 s on 4 vCPUs (AMD EPYC).", "r²SCAN+SOC single point with band energies, 3 runs (5 atoms, 11×11×11 k-mesh): from 8 s (bands at 170 k-points) to 11 s (bands at 256 k-points) on 16 vCPUs (AMD EPYC), summing to 29 s.", "BoltzTraP2, band interpolation and Boltzmann transport (5 atoms, 8 bands, 580 irreducible k-points): 39 s on 4 vCPUs (AMD EPYC).", "BoltzTraP2, band interpolation and search for valleys (5 atoms, 8 bands, 580 irreducible k-points): 29 s on 4 vCPUs (AMD EPYC).", "Together these used 13 vCPU-minutes."]}}